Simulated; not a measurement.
{"formula": "Zn2GeO4", "space_group": "R-3", "property": "dielectric response", "method": {"name": "r²SCAN perturbation theory, at 0 K", "program": "dft", "known_error": "In our tests against measurements, in r²SCAN, electronic permittivities of main-group and closed-shell compounds were typically 4% too high (65 crystals), and static ones under 20 were 4% off (85, mostly measured at room temperature)."}, "notes": ["The indices and the reflectance, at normal incidence, hold well below the gap and above the vibrations, and the polarisability is by Clausius and Mossotti's relation. A single permittivity is a mean over directions, and the single index and the reflectance follow from the mean electronic permittivity. The principal indices are listed lowest first, and the birefringence is their spread.", "Tensors have x along a and y in the plane of a and b, and a Born tensor is that of the atom at its site's listed position, with a row for each direction of the field. An element's sites are numbered in the structure's order.", "The listed frequencies are harmonic, at Γ and transverse, with each degenerate set given once. Stability away from Γ wasn't calculated.", "The remaining notes are on the crystal's structure and ground state.", "A real form can lie above another if it is made at high pressure or temperature. DFT can also misrank two forms, as r²SCAN puts rutile above anatase, and hcp Co above bcc.", "The gap in r²SCAN is typically 20 to 30% too narrow, by our tests."], "caution": "The crystal's structure or ground state is in some doubt; see the notes after the results.", "values": {"static_permittivity": 7.87, "electronic_permittivity": 3.3, "ionic_permittivity": 4.57, "refractive_index": 1.82, "principal_refractive_indices": [1.804, 1.804, 1.839], "birefringence": 0.035, "reflectance_below_the_gap": 0.084, "electronic_polarisability_Å3_per_formula_unit": 9.63, "static_permittivity_tensor": [[7.53, 0, 0], [0, 7.53, 0], [0, 0, 8.54]], "electronic_permittivity_tensor": [[3.26, 0, 0], [0, 3.26, 0], [0, 0, 3.38]], "born_charges_e": [{"site": "Zn1", "mean": 2.15, "tensor": [[2.19, 0.02, 0.14], [0.08, 2.02, -0.06], [-0.06, -0.1, 2.23]]}, {"site": "Zn2", "mean": 2.15, "tensor": [[2.03, 0.13, -0.1], [0.03, 2.2, 0.06], [0.08, 0.1, 2.23]]}, {"site": "Ge", "mean": 3.19, "tensor": [[3.13, 0.1, -0.04], [0.13, 3.2, -0.01], [-0.01, 0, 3.25]]}, {"site": "O1", "mean": -1.85, "tensor": [[-2.08, 0.21, 0.02], [0.26, -2.25, 0], [0.01, 0.03, -1.21]]}, {"site": "O2", "mean": -1.87, "tensor": [[-2.16, 0.02, -0.27], [-0.04, -1.14, -0.01], [-0.28, 0.03, -2.31]]}, {"site": "O3", "mean": -1.89, "tensor": [[-2.2, 0.03, 0.32], [0.04, -1.14, 0.04], [0.29, -0.02, -2.32]]}, {"site": "O4", "mean": -1.88, "tensor": [[-2.66, 0.07, -0.01], [0.07, -1.14, -0.03], [0, -0.01, -1.85]]}], "infrared_active_frequencies_cm-1": [72, 91, 99, 107, 114, 115, 125, 142, 157, 173, 183, 195, 207, 212, 221, 224, 234, 246, 288, 290, 296, 303, 316, 319, 482, 489, 522, 526, 551, 552, 567, 571, 725, 728, 737, 761, 779, 783, 792, 798], "permittivity_that_each_adds": [0.03, 0.02, 0.01, 0.0, 0.0, 0.01, 0.66, 0.36, 0.0, 0.0, 0.37, 0.16, 0.48, 0.04, 0.46, 0.0, 0.0, 0.21, 0.07, 0.0, 0.02, 0.09, 0.06, 0.01, 0.01, 0.14, 0.51, 0.28, 0.04, 0.0, 0.01, 0.01, 0.28, 0.09, 0.07, 0.04, 0.0, 0.02, 0.0, 0.0], "other_optical_frequencies_cm-1": [65, 68, 80, 92, 94, 103, 112, 116, 130, 143, 145, 162, 176, 192, 195, 213, 227, 240, 248, 257, 271, 293, 304, 311, 327, 362, 489, 490, 523, 526, 544, 545, 574, 587, 727, 734, 737, 744, 768, 774, 790, 795], "highest_polar_longitudinal_frequency_cm-1": 814}, "measured": ["Measured: highest zone-centre phonon 802 cm⁻¹ (micro-Raman).", "Measured: refractive index 1.802 (hexagonal, at 589 nm, along c).", "Measured: refractive index 1.769 (at 589 nm, middle principal value).", "Measured: static permittivity 7.02 (polycrystal, infrared dispersion analysis)."], "structure": {"cell": {"a": 14.25, "c": 9.515}, "sites": [["Zn", "18f", 0.0215, 0.2118, 0.0843], ["Zn", "18f", 0.0244, 0.2153, 0.4172], ["Ge", "18f", 0.0197, 0.2143, 0.7499], ["O", "18f", 0.0026, 0.3279, 0.7484], ["O", "18f", 0.0844, 0.2089, 0.9037], ["O", "18f", 0.0878, 0.2107, 0.5976], ["O", "18f", 0.1015, 0.214, 0.2501]], "relaxed_in": "r²SCAN", "starting_structure": "a measured one from the Crystallography Open Database"}, "ground_state": {"method": "r²SCAN", "program": "dft", "energy_above_hull_meV_per_atom": 8, "magnetic_order": "none"}, "notes_on_the_results": {"notes": ["Of the 4.57 that the ions add to the mean permittivity, 0.66 comes from the vibration at 125 cm⁻¹ (kinetic energy 74% O and 24% Zn), 0.51 from that at 522 cm⁻¹ (88% O) and 0.48 from that at 207 cm⁻¹ (58% Zn and 33% O). The polar vibrations' mean frequency, weighted by what each adds and taken over inverse squares, is 204 cm⁻¹. That leaves out those under 125 cm⁻¹, which together add only 0.08.", "The lowest optical vibration's kinetic energy is 56% Zn, 27% Ge and 18% O, and the highest one's 90% O.", "The structure's symmetry forbids piezoelectricity.", "The remaining notes are on the crystal's structure and ground state.", "The crystal lies 8 meV per atom above another structure of this formula, one from Alexandria in space group P4_122."]}, "run_times": {"this_property": ["r²SCAN DFPT Γ-point phonons, permittivity and Born charges with their ground state (42 atoms, 3×3×3 k-mesh, 4×4×4 k-mesh for the field's response in a reduced basis): 77 min on 16 vCPUs (AMD EPYC)."]}}